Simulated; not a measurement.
{"formula": "VCr2C2", "space_group": "Cmcm", "property": "magnetocrystalline anisotropy and orbital moments", "method": {"name": "r²SCAN with spin–orbit coupling, in the projected form, by second variation, summed by tetrahedra, without the spins' canting", "program": "dft", "known_error": "On 20 ferromagnetic metals in our tests, given their measured structures and orders, it had the measured easy direction for 16 and the anisotropy constant within a factor of two for 10, but another order can reverse its sign. r²SCAN has no unique form for spins that can tilt. On 60 random magnets with small cells, in the DFT code but with smearing, older PAW data and coarser k-meshes, the spin–orbit part in its multicollinear form, which we trust less, differed from the projected form's by a median of 21%, and had the other sign for 6."}, "notes": ["The anisotropy is for 0 K, and includes the dipolar energy. We haven't tested the orbital moments against measurements.", "The remaining notes are on the crystal's structure and ground state.", "r²SCAN puts the magnetic metals Cr, Fe and Co too low in energy beside many of their compounds, so one that has been made can seem unstable, most of all where that element is among its competing phases.", "r²SCAN can give a metal moments that are too large, or that the real one lacks, and can choose the wrong order."], "caution": "The crystal's structure or ground state is in some doubt; see the notes after the results.", "values": {"anisotropy_constant_MJ_per_m3": 0.31, "anisotropy_energy_meV_per_magnetic_atom": 0.047, "easy_axis": "[1 0.30 0]", "hard_axis": "[1 −0.31 0]", "direction_is_clear_of_the_k_point_error": true, "orbital_moments_μB": {"spins along [1 0.30 0]": {"Cr": -0.008}, "spins along c": {"Cr": -0.011}}}, "structure": {"cell": {"a": 2.877, "b": 9.451, "c": 7.074}, "sites": [["V", "4c", 0, 0.0918, 0.25], ["Cr", "8f", 0, 0.3573, 0.0797], ["C", "4a", 0, 0, 0], ["C", "4c", 0, 0.7375, 0.25]], "relaxed_in": "r²SCAN", "starting_structure": "a calculated one from the Alexandria database"}, "ground_state": {"method": "r²SCAN", "program": "dft", "energy_above_hull_meV_per_atom": 79, "magnetic_order": "antiferromagnetic"}, "notes_on_the_results": {"notes": ["In the calculated order, spins are opposed in all of the Cr–Cr pairs at 2.41 Å and in half at 2.73 Å. The real crystal's pattern can be another.", "Spin–orbit coupling is added to the collinear state by second variation. In r²SCAN the spin moments within atomic spheres are Cr ±1.84 μB.", "The easiest direction is [1 0.30 0]. Spins along c cost 0.047 meV per magnetic atom more, and along [1 −0.31 0], the hardest, 0.056. The barrier between the first two is K = 0.315 MJ/m³, to within about 0.011 from the k-points and how they are summed. The order has less symmetry than the crystal, and this is for the domain whose spins are reversed by the shortest step along [1 −1 0] and kept by that along [110].", "In meV per magnetic atom, the energy along c less that along [1 0.30 0] is made of +0.0174 from spin–orbit coupling in second variation with smearing, +0.0033 from removing the smearing and +0.0266 from the dipolar fields between the atoms (without a sample's shape). Half the change in each element's spin–orbit energy is V +0.0216, Cr −0.0052, C +0.0005. That splits what two elements cause together equally between them, and would add up to the first part if second order were exact.", "Orbital moments are means over a site's atoms, projected on orthogonalised (Löwdin) atomic orbitals, in second variation, and positive where parallel to the atom's spin.", "The dipolar part is summed over the spin density of the run without spin–orbit coupling. It leaves out each atom's field on itself, taking an atom to be all the points that lie nearest to it. With touching spheres as the atoms, it would be +0.0257 meV per magnetic atom, in place of +0.0266.", "In its projected form, r²SCAN sees the spin density only along the direction that is being tested, so a tilt of the spins away from that direction has no exchange field. Symmetry lets the spins cant when they lie along some of these directions. The projected form leaves out the energy of that canting, which can exceed the whole anisotropy, and reverse its sign.", "The finest k-mesh has 1,792 points. The directions' energies are summed on it by tetrahedra, which have no smearing but converge more slowly with the k-mesh. The density, the spin and orbital moments and the elements' shares have a Gaussian smearing of 0.1 eV. The PAW data and the cutoff, of 528 eV, are the defaults of the DFT code.", "The remaining notes are on the crystal's structure and ground state.", "In its magnetic order, a distortion shifts atoms by up to 0.02 Å, which is averaged out in the structure that is given."]}, "run_times": {"this_property": ["r²SCAN single point (20 atoms, 224 k-points, spin-polarised): 48 s on 8 vCPUs (Intel Xeon).", "NumPy and SciPy, dipolar sum over the spin density: 8 s on 8 vCPUs (Intel Xeon).", "r²SCAN single point with force-theorem magnetic anisotropy, continued from the converged state (20 atoms, 224 k-points, 1,792-point k-mesh for the non-self-consistent bands, spin-polarised): 8.8 min on 8 vCPUs (Intel Xeon).", "Together these used 78 vCPU-minutes."]}}